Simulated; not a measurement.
{"formula": "La4YMg3", "space_group": "P4/mmm", "property": "electric field gradients and quadrupole couplings", "method": {"name": "r²SCAN", "program": "dft", "known_error": "In our tests on 74 crystals, none a known magnet or with a U, 83 quadrupole couplings lay typically 10% from the measured ones, but small ones can be far off, and in four salts with nearly degenerate d orbitals Fe's Mössbauer splittings were mostly 1.6 to 3 times too large."}, "notes": ["The gradients are for atoms at rest. Vzz is the tensor's principal value of largest size. A coupling is the size of eQVzz/h, for the isotope's tabulated quadrupole moment Q (Stone, IAEA, INDC(NDS)-0833, 2021). A site's number counts its element's sites in the structure's order.", "The gradients are those of the magnetic state, whose order, uneven filling of the orbitals or slight distortion can give a site a gradient or an asymmetry that the structure's symmetry forbids. Where it makes a site's atoms differ, the largest is given. An NQR line leaves out the hyperfine field of that order, which would split it.", "The remaining notes are on the crystal's structure and ground state.", "r²SCAN can give a metal moments that are too large, or that the real one lacks, and can choose the wrong order."], "caution": "Some of these results are doubtful; see the notes after them.", "values": {"sites": {"La1": {"Vzz_1e21_V_per_m2": -3.15, "asymmetry": 0.0, "Vzz_axis": "along c", "isotope": "139La", "quadrupole_coupling_size_MHz": 15.7, "highest_NQR_line_MHz": 3.36}, "La2": {"Vzz_1e21_V_per_m2": 0.41, "asymmetry": 0.0, "Vzz_axis": "along c", "isotope": "139La", "quadrupole_coupling_size_MHz": 2.02, "highest_NQR_line_MHz": 0.433}, "Y": {"Vzz_1e21_V_per_m2": 3.61, "asymmetry": 0.0}, "Mg1": {"Vzz_1e21_V_per_m2": 0.14, "asymmetry": 0.0, "isotope": "25Mg", "quadrupole_coupling_size_MHz": 0.692, "highest_NQR_line_MHz": 0.208}, "Mg2": {"Vzz_1e21_V_per_m2": -0.12, "asymmetry": 0.0, "isotope": "25Mg", "quadrupole_coupling_size_MHz": 0.59, "highest_NQR_line_MHz": 0.177}}}, "structure": {"cell": {"a": 3.938, "c": 16.907}, "sites": [["La", "2g", 0, 0, 0.1425], ["La", "2g", 0, 0, 0.3812], ["Y", "1c", 0.5, 0.5, 0], ["Mg", "1d", 0.5, 0.5, 0.5], ["Mg", "2h", 0.5, 0.5, 0.2614]], "relaxed_in": "r²SCAN", "starting_structure": "a calculated one from the Alexandria database"}, "ground_state": {"method": "r²SCAN", "program": "dft", "energy_above_hull_meV_per_atom": 22, "magnetic_order": "antiferromagnetic"}, "notes_on_the_results": {"notes": ["At La2, a coarser mesh of k-points changes the gradient by 10%.", "At Y, Mg1 and Mg2, a coarser mesh of k-points may change the gradient by up to a quarter, or by 0.04 × 10²¹ V/m² where it is small."]}, "run_times": {"this_property": ["r²SCAN single point with electric field gradients, 2 runs (16 atoms, spin-polarised): 52 s (162 k-points) and 64 s (392 k-points) on 16 vCPUs (AMD EPYC)."]}}